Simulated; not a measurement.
{"formula": "HfAl3", "space_group": "Pm-3m", "property": "phonon-limited electrical resistivity", "method": {"name": "Harmonic phonons and their coupling to the electrons by linear response in r²SCAN, without spin–orbit coupling, and then the Boltzmann equation, whose result our own script scales to the converged plasma energy", "program": "dft", "known_error": "In our tests it gave 0.35 to 1.6 times the measured resistivities of 37 compounds, and typically 0.85 times."}, "notes": ["The mesh of phonons stands for a supercell 12 Å wide. The electrons' smearing of 0.4 eV, with which the phonons were calculated, can hide a weak charge-density wave. For the sums over the Fermi surface, the phonons and their coupling were interpolated onto a much denser mesh.", "The wire is a square one along an edge of the cubic cell, whose walls scatter every electron diffusely. Wires in other directions may differ: in our two tests on cubic metals, they gave up to 7% more in NiAl, and about twice as much in ReO₃.", "In our tests on 20 superconductors, λ in r²SCAN was typically 1.5 times the value inferred from experiment."], "caution": "Some of these results are doubtful; see the notes after them.", "structure": {"cell": {"a": 4.062}, "sites": [["Hf", "1a", 0, 0, 0], ["Al", "3c", 0, 0.5, 0.5]], "relaxed_in": "r²SCAN", "starting_structure": "a calculated one from the Open Quantum Materials Database"}, "values": {"resistivity_300K_microohm_cm": 8.2, "resistivity_rise_300K_percent_per_K": 0.39, "resistivity_77K_microohm_cm": 0.99, "resistivity_of_8nm_wire_along_best_of_three_axes_300K_microohm_cm": 19, "current_weighted_mean_free_path_300K_nm": 11, "drude_lifetime_300K_fs": 11, "electronic_thermal_conductivity_by_wiedemann_franz_300K_W_per_m_K": 89, "plasma_energy_eV": 7.3, "root_mean_square_fermi_speed_1e6_m_per_s": 0.94, "states_of_both_spins_at_fermi_level_per_eV_per_atom": 0.39, "electron_phonon_coupling_lambda": 0.38, "transport_electron_phonon_coupling": 0.41, "phonon_energy_below_which_half_of_the_transport_coupling_lies_meV": 25, "phonon_energy_below_which_half_of_the_resistivity_at_77K_lies_meV": 14}, "measured": ["Measured on HfAl3 (I4/mmm): resistivity 16.8 μΩ cm (293 K)."], "ground_state": {"method": "r²SCAN", "program": "dft", "energy_above_hull_meV_per_atom": 30, "magnetic_order": "none"}, "notes_on_the_results": {"notes": ["In μΩ cm, the resistivity is 1207 times the transport coupling, λ_tr, over the square of the plasma energy in eV, times 0.92 for how fully 300 K excites the phonons, and times 0.96 for the rest: the current favours the states that scatter least, and the bands change within kT of the Fermi level. The rise with temperature and the value at 77 K are by Ziman's formula, which at 77 K lay 10 to 80% above the full Boltzmann equation in our tests.", "The mean free path isn't scaled to the converged plasma energy, and its convergence with the mesh for the Fermi surface wasn't checked. With an eighth of the points on the mesh for the Fermi surface, the resistivity comes out within 1%, and the wire's differs by under 1%. The full mesh's density of states is within 3% of the converged one. The phonons' own mesh wasn't refined. The phonons were calculated directly at none of the wavevectors that would double the primitive cell, so an instability there could be missed.", "The remaining notes are on the crystal's structure and ground state.", "The crystal lies 30 meV per atom above another structure of this formula, one from the Materials Project in space group I4/mmm."]}, "run_times": {"this_property": ["r²SCAN single point (4 atoms, 128 k-points): 4 s on 4 vCPUs (AMD EPYC).", "r²SCAN relaxation, 2 runs (4 atoms): 8 s (9×9×9 k-mesh, 4 steps) and 9 s (3,456 k-points, 2 steps) on 4 vCPUs (AMD EPYC).", "r²SCAN DFPT electron–phonon coupling with its ground state, Boltzmann resistivity and Eliashberg equations (4 atoms, 9×9×9 k-mesh, 3×3×3 q-mesh, 24×24×24 fine k- and q-mesh): 2.2 min on 16 vCPUs (AMD EPYC).", "Together these used 37 vCPU-minutes."]}}